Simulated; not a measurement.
{"formula": "Cu2FeInS4", "space_group": "I-42m", "property": "refractive index and optical absorption", "method": {"name": "r²SCAN by independent particles, moved to HSE06's gap, without excitons, local fields, phonons or spin–orbit coupling", "program": "dft", "known_error": "We have no test on magnets, and in our tests on 54 other crystals with direct gaps over 1.2 eV, it missed the refractive index measured below the gap by 3% on average."}, "notes": ["Spin–orbit coupling, which is left out, may change the gap and this spectrum.", "HSE06 can open a false gap in a magnetic chalcogenide, pnictide or intermetallic compound of V, Cr, Fe, Co or Ni that is really a metal, or make a real gap far too wide: in one of our tests three times the measured one.", "The onsets share the error of HSE06's gap. In our tests on 44 magnetic insulators of 3d metals, HSE06 missed the measured gap, mostly an edge of absorption, by 0.7 eV on average, and was usually too wide.", "The remaining notes are on the crystal's structure and ground state.", "r²SCAN can choose the wrong magnetic order, or give one to a crystal that really has none."], "caution": "Some of these results are doubtful; see the notes after them.", "values": {"refractive_index_at_long_wavelengths": 3.1, "electronic_permittivity": 9.59, "refractive_index_at_589_nm": 4.3, "refractive_index_at_589_nm_by_polarisation": {"across c": 4.08, "along c": 4.73}, "birefringence_at_long_wavelengths": 0.21, "birefringence_at_589_nm": 0.739, "abbe_number": null, "onset_of_direct_absorption_at_1_per_μm_eV": 1.45, "onset_above_band_gap_eV": 0.06, "onset_of_direct_absorption_at_10_per_μm_eV": 1.84, "direct_absorption_at_589_nm_per_μm": 15, "efficiency_of_an_ideal_solar_cell_0.5_μm_thick_by_direct_absorption_percent": 30.8}, "structure": {"cell": {"a": 5.418, "c": 10.717}, "sites": [["Cu", "4d", 0, 0.5, 0.25], ["Fe", "2a", 0, 0, 0], ["In", "2b", 0, 0, 0.5], ["S", "8i", 0.234, 0.234, 0.1324]], "relaxed_in": "r²SCAN", "starting_structure": "a calculated one from the Alexandria database"}, "ground_state": {"method": "r²SCAN", "program": "dft", "energy_above_hull_meV_per_atom": 21, "magnetic_order": "antiferromagnetic"}, "notes_on_the_results": {"notes": ["Every transition is moved up by 1.05 eV, which makes the least direct gap 1.45 eV, as in HSE06. The band gap in HSE06 is 1.39 eV, and without phonons nothing is absorbed between the two.", "The transition across r²SCAN's least direct gap is weak: its Kane energy 2|p|²/m is 0.14 eV, as a mean over polarisations (0.18 across c and 0.06 along c). No transition at that point up to 3.0 eV higher has a mean Kane energy of 1 eV.", "Some polarisation reaches 1 per μm at 1.45 eV, and at 1.54 eV all of them do, a spread of 0.09 eV. By axis, it is first reached at 1.45 eV across c and 1.46 eV along c.", "Up to 8 eV, the mean ε₂, smoothed, has peaks of 18 at 2.5 eV, 7.3 at 6.2 eV and 7.3 at 7.2 eV.", "Light of 589 nm lies above the direct gap, so the index there is the real part of a complex one, which we haven't tested and which can change fast with the wavelength. The mean index doesn't rise from 656 nm to 486, where it is 3.92 and 2.86, so it has no Abbe number.", "Sunlight (AM1.5G) offers 33.4 mA/cm² above the band gap of 1.39 eV, of which a film 500 nm thick on a mirror, with no reflection at its front, absorbs 30.8 by direct transitions. With only the radiative loss of a perfect absorber with that gap, a film's efficiency would be 30.8%. That is as uncertain as the absorption near the edge.", "The shift exceeds the gap that it corrects, so the strength of the absorption near the edge is uncertain. Where that absorption is strong, the index is uncertain too, even at long wavelengths. In a magnet one shift for all transitions is crude, and those within an ion's own shell, which colour many such crystals, are missing. Its magnetic order, with its orbitals, has less symmetry than the given structure, and so adds to any difference between polarisations. Domains, or warmth, would average that part out.", "The order of its spins splits polarisations that the given structure makes alike, so the spread of the onsets is unsure, and the birefringence may owe something to that order.", "The remaining notes are on the crystal's structure and ground state.", "A non-collinear magnetic order, of which none was calculated, is likely to be lower.", "Without a U, the gap in r²SCAN of a compound with moments on an open d shell can be several times too narrow."]}, "run_times": {"this_property": ["HSE06 single point with band energies (16 atoms, 24 k-points, bands at 5 k-points, spin-polarised): 98 s on 16 vCPUs (AMD EPYC).", "r²SCAN single point with independent-particle optics, 2 runs (16 atoms, 300 k-points, spin-polarised): 2.7 min (1 k-point for the optics, 30 empty bands) and 39 min (71 empty bands) on 16 vCPUs (AMD EPYC).", "Together these used 11 vCPU-hours."]}}